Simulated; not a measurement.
{"film": "amorphous In–Ge oxide (In:Ge = 5:1)", "defect": "one added H", "series": "Added H atoms in amorphous In–Ge oxide (In:Ge = 5:1), from site to site", "method": "Plane-wave PAW DFT in our DFT code, at the one k-point (¼, ¼, ¼) and at the film's own fixed lattice. r²SCAN found the structures, with the middle of a smooth cutoff at 330 eV in the searches and then at 540 eV. HSE06, DD-PBE0 and HISS are single points at those structures, at 510 eV. DD-PBE0 has 1/ε∞ = 0.26 of exact exchange, by the film's calculated ε∞, and HISS is a double range-separated hybrid. An even number of electrons was relaxed without spin, and then tested for a lower magnetic state in r²SCAN, but in the hybrids only at saddles with a narrow gap. \"HSE06, relaxed\" is no single point, but has each structure converged again in HSE06. At each charge DFT relaxed starting structures about the site, and for a full shell that stayed there a learned potential proposed more. The lowest form at the site was taken, which needn't be the lowest in the cell. Where hops were searched, it then settled, step by step, into any lower minimum that it reaches with its electrons kept, either over less than 0.2 eV or, if that minimum is no hop away, by a way no higher than its lowest hop. Values are for the settled form unless they say otherwise. H was searched throughout one sphere, of radius 3.5 Å about an O, so its forms lie at different places. At +1 it's a hydroxyl. At −1 it was searched as H⁻ on metal, and separately as a hydroxyl beside two electrons that metals trap within 4.2 Å of the H, and a level takes the lower of those in each method unless it says otherwise. That second search mostly began by drawing two metals together as the O between them made way, or by making room for a lone pair on any Sn, Sb or Ge. It had no learned potential, hops or settling, so how fast its form arises is unknown, and charge 0 wasn't started from it. A formation energy has the Fermi level at the conduction edge, counts O from ½O₂ and H from ½H₂ at rest, and has Kumagai and Oba's correction for a charge's images. A level (q/q′) is the Fermi level at which those charges tie. Levels are counted from the same method's conduction edge in the perfect cell, with its atoms at rest, so a negative one is in the gap and a positive one in the band. That edge is at Γ, from a 2×2×2 mesh. Electrons that spread over more than a quarter of the atoms are the band's, and give no value. Atoms' shares and charges, lengths and harmonic wavenumbers are r²SCAN's. A free energy adds the ideal gas and three modes for each atom that comes or goes, and no other change in the film's vibrations or edges. To see whether the glass itself had relaxed, each full shell's form was undone, with any missing O put back in the best of up to 25 holes. A form one hop away wasn't, and may include such a gain. It's the end of one of the lowest few hops, and others may end lower. A metal counts as bonded to O and to H within 2.65 and 2.45 Å for In and 2.35 and 2.1 Å for Ge. A bond to O is broken or made if it passes that by 0.15 Å on both sides. Coordinates are in Å from the O, the vacant site, the H or the middle of two H.", "film's_making": "The film is modelled by 6 cubic and periodic cells of 155 atoms, with no surface and no hydrogen of their own. They're fully oxidised (In at +3, Ge at +4), so no cation dopes them, and they have no carriers. A learned potential cooled each from a melt, at 30 K/ps from 1,900 to 700 K, at no pressure. Its cations began mixed at random, and cells so small can't show whether they would separate. 1 more of this film's cells was dropped for beginning to crystallise. r²SCAN relaxed the cells to zero pressure, though a cube keeps a shear stress, mostly of 1 to 2 GPa, and aged them: it put a vacancy (neutral, and +2) or a proton at each O, or a hydride beside each metal atom, relaxed, undid that and relaxed again, and kept forms that were over 0.04 eV lower with no O–O or metal–metal bond. A wider search can still find lower ones. A sputtered or ALD film isn't made so, and its structure may differ.", "known_errors": "A random sample of defects was repeated, across some tens of amorphous oxides of In or Sn with various other cations. At the same structures, 34 r²SCAN levels differed in VASP by 0.03 eV, and 70 formation energies by 0.05 (root mean squares; 2 and 4% of the gap). From each method's conduction edge, 136 levels lay on average 0.53 eV higher in r²SCAN than in the RPA with G₀W₀'s edge, and 0.38 higher in HSE06 (20 and 14% of G₀W₀'s gap). DD-PBE0's and HISS's differed from the RPA's by 2 and 4% of it (root mean squares), though their gaps are 19 and 23% wider. None of those was a one-electron level, or that of a hydroxyl's own search. At 16 sites in ten oxides with other cations than In, Ga and Zn, about 50% more starts were added to r²SCAN's search for a hydroxyl at −1. Fourteen kept their energy within 0.05 eV. One came out 0.09 eV higher, and one 0.74 lower, which lowers its level by about a third of r²SCAN's gap. The following tests are of the same methods in amorphous In–Ga–Zn oxides. At 34 sites r²SCAN's search was repeated with twice the effort and another seed. Of their 60 forms, 49 kept their energy within 0.05 eV. Seven came out lower, by up to 0.4 eV (about 30% of r²SCAN's gap), and four higher, by up to 0.75. Forms in five compositions were relaxed again in cells eight times as large, in r²SCAN at the lower cutoff and with no new search. Some bare vacancies then gave their electrons to the band, and fell by 0.4 to 1.5 eV (30% of r²SCAN's gap or more), so the small cell can hold forms that a film wouldn't. They were all three neutral ones whose filled level lay within 0.3 eV of the conduction edge, three of 13 from there to 0.7, and seven of nine at +1 within 0.6, but none of 13 deeper forms. With electrons kept at the defect, 39 levels moved by 0.05 eV (root mean square; 4% of that gap), and 81 formation energies by 0.06, but 20 others, in which more than five atoms move over 0.5 Å, by 0.18 (15%). Those tests were made before the hydroxyl was searched at −1. With about twice the starts its energy stayed within 0.05 eV at 17 of 24 sites, fell at six, by up to 0.3 eV (about 25% of r²SCAN's gap), and rose at one, by 0.4. A site then also starts from the whole cell's other minima, which lowered about one in eight, by a median of 0.3 eV and up to 1.2. Others may be missed by as much. In cells eight times as large, 20 forms with two electrons trapped beside one H were relaxed again too. Five of the nine whose filled level lay over r²SCAN's conduction edge or within 0.3 eV of it gave them to the band, but none of 11 deeper ones. With their electrons kept, their levels moved by 0.05 eV (root mean square; 3% of r²SCAN's gap). With the hydroxyl, 13 r²SCAN levels differed in VASP by 0.02 eV (2% of the gap), and 11 lay on average 0.57 eV over the RPA's, HSE06's 0.36 over, DD-PBE0's 0.04 under and HISS's 0.06 over (19, 12, 1 and 2% of G₀W₀'s gap). The correction for images puts its whole charge at the H, which by a model of two point charges lowers its level by about 0.02 eV.", "lab_check": "Nothing that this method gives for defects in this film has been checked against measurements. Against six measured amorphous oxides with Sn or Mg, HSE06's gaps were on average 31% too narrow, and HISS's and DD-PBE0's 12 and 15% off (root mean squares). What follows is of the same method in oxides of In, Ga and Zn alone. We found no measured thermodynamic level or formation energy of this defect in an amorphous film, so those and their trends with composition are unchecked. r²SCAN and HSE06 make H a shallow donor in crystalline ZnO, In₂O₃ and β-Ga₂O₃, as H or muonium is observed to be, while DD-PBE0 and HISS put its (+1/−1) level 0.3 eV under β-Ga₂O₃'s conduction edge. In dense amorphous InGaZnO₄ each method makes the lowest H⁺ stabler than the lowest H⁻ up to the conduction edge, in all eight cells, and in HSE06 no neutral atom was stable at any of 58 sites, as measured carriers and muons imply. A hydroxyl beside two trapped electrons, which was searched after that check, is stabler than the cell's lowest H⁺ at the edge in one of them in DD-PBE0 and HISS, and in none in r²SCAN or HSE06. With no bar set, H⁻'s filled level there (at the 50 or so sites where it stood out from the valence band) was on average 27% shallower in HSE06 than a measured state that grows with H but may be OH's, and 3 to 6% deeper in HISS and DD-PBE0. Five of hydrogen's harmonic wavenumbers in crystalline ZnO and In₂O₃ were 5.3% from measured ones in r²SCAN (root mean square, with the stretches' anharmonicity taken out), which just misses our bar of 5%. HSE06's gap of amorphous InGaZnO₄ is 21% under measured ones, and DD-PBE0's and HISS's are 8 to 9% over.", "cell": {"atoms": "In50 Ge10 O95", "side_Å": 12.81, "film's_density_g/cm³": 6.45}, "site": "cell 3, site 142, an O that was chosen at random, apart from its cell's others", "cell's_gap_eV": {"r²SCAN": 1.35, "HSE06": 2.29, "DD-PBE0": 3.08, "HISS": 3.17, "HSE06, relaxed": 2.35}, "calculated_static_permittivity_in_the_correction": 15.0, "charges": [{"charge": "+1", "starting_structures": "58, of which 14 went to another place or bonding", "hydrogen_is": "a hydroxyl", "hydrogen": [{"nearest_O_Å": 0.986, "next_O_Å": 1.85, "between_those_O_Å": 2.76, "nearest_O's_metals": "In at 2.21 Å (6 O), In at 2.23 Å (5 O), In at 2.29 Å (6 O)", "Bader_charge_e": 0.59}], "from_the_chosen_site_Å": 3.97, "film's_change": {"furthest_move": "O by 0.71 Å", "move_over_0.5_Å": "1 O"}, "atoms_within_3.5_Å_xyz": "H 0.00 0.00 0.00; O 0.89 0.41 0.10; O -1.11 -1.40 -0.45; O -1.24 0.12 1.98; In 1.82 -1.58 -0.24; In 0.83 0.21 2.30; In 1.19 1.23 -2.02; O 1.21 -0.92 -2.19; In -2.18 -0.05 -1.74; O 1.25 -1.86 1.77; O -0.87 1.46 -2.51; In -2.16 -1.77 1.31; O -2.60 1.61 -0.40; In -2.28 1.80 1.65; O 1.44 3.02 -1.00", "H's_wavenumbers_cm⁻¹": [3350, 1115, 878], "formation_energy_eV": {"r²SCAN": -1.28, "HSE06": -1.19, "DD-PBE0": -0.86, "HISS": -0.9, "HSE06, relaxed": -1.14}, "of_which_the_images'_correction_in_r²SCAN_eV": 0.11, "to_add_for_a_free_energy_eV": {"for its H, against 0.05 bar of H₂": {"100 °C": 0.45, "250 °C": 0.57}}}, {"charge": "0", "searched_without": "any start from the hydroxyl beside trapped electrons, which with one electron may be a form too, and the lowest", "starting_structures": "2, of which 2 gave electrons to the conduction band", "no_form": "r²SCAN found none here, and the hybrids weren't tried."}, {"charge": "−1", "searched_as": "H⁻ on metal", "starting_structures": "45, of which 12 went to another place or bonding and 7 gave electrons to the conduction band", "hydrogen_is": "H on metal", "hydrogen": [{"nearest_O_Å": 2.297, "its_metals": "In at 1.71 Å (4 O)", "Bader_charge_e": -0.32}], "from_the_chosen_site_Å": 2.21, "film's_change": {"furthest_move": "O by 0.30 Å"}, "atoms_within_3.5_Å_xyz": "H 0.00 0.00 0.00; In -1.35 -0.83 -0.64; O 2.08 -0.51 0.84; O 0.84 2.03 -1.17; In 2.31 1.43 0.27; O -0.44 -2.70 -0.29; Ge -0.78 2.55 -0.71; O -2.11 1.49 -1.07; In 1.61 -2.33 -0.10; O -2.19 0.49 1.75; O -0.79 2.95 1.02; O -1.80 -0.98 -2.69; O -0.97 -1.93 2.70", "H's_wavenumbers_cm⁻¹": [1833, 694, 415], "highest_filled_Kohn–Sham_level_with_over_8%_on_H,_where_near_or_over_the_valence_edge_eV": {"r²SCAN": -0.88, "HSE06": -1.67, "DD-PBE0": -2.44, "HISS": -2.43, "HSE06, relaxed": -1.83}, "formation_energy_eV": {"r²SCAN": 1.22, "HSE06": 1.01, "DD-PBE0": 0.65, "HISS": 0.55, "HSE06, relaxed": 0.96}, "of_which_the_images'_correction_in_r²SCAN_eV": 0.1, "a_lower_form_one_hop_away": {"hop": "from H on metal to a hydroxyl", "barrier_in_r²SCAN_eV": 0.61, "formation_energy_eV": {"r²SCAN": 0.51, "HSE06": 0.31, "DD-PBE0": -0.03, "HISS": 0.02, "HSE06, relaxed": 0.25}}, "to_add_for_a_free_energy_eV": {"for its H, against 0.05 bar of H₂": {"100 °C": 0.29, "250 °C": 0.41}}}, {"charge": "−1", "searched_as": "a hydroxyl beside two trapped electrons", "starting_structures": "99, of which 64 gave electrons to the conduction band, 8 went to another place or bonding and 3 trapped their charge elsewhere in the film", "hydrogen_is": "a hydroxyl", "hydrogen": [{"nearest_O_Å": 0.97, "next_O_Å": 2.11, "between_those_O_Å": 2.74, "nearest_O's_metals": "In at 2.22 Å (5 O), In at 2.31 Å (5 O), In at 2.41 Å (6 O)", "Bader_charge_e": 0.58}], "trapped_electrons": {"of_the_highest_filled_level": "In with 3 O has 33% (and gains 0.87 e), In with 5 O has 8% (and gains 0.18 e)", "closest_of_those_metals": "In–In at 2.93 Å, against 3.56 in the perfect film"}, "from_the_chosen_site_Å": 2.82, "film's_change": {"furthest_move": "O by 1.69 Å", "move_over_0.5_Å": "2 O and 1 In", "bonds_broken": "2 In–O", "bonds_made": "3 In–O"}, "atoms_within_3.5_Å_xyz": "H 0.00 0.00 0.00; O -0.48 -0.82 -0.18; O 0.04 1.58 -1.40; In -0.26 -0.16 -2.49; In -1.16 -1.21 1.99; O -0.23 0.59 2.55; O 2.05 -0.24 -1.75; In 0.23 -2.89 -0.56; In 2.09 1.91 -1.19; In 2.96 -0.97 0.22; O 2.02 -1.31 2.06; In 0.16 2.56 2.16; O -1.38 2.97 0.72; O 1.51 3.04 0.57; O -0.24 -2.30 -2.58; O -0.27 -3.17 1.42", "H's_wavenumbers_cm⁻¹": [3665, 867, 535], "trapped_electrons'_Kohn–Sham_level_eV": {"r²SCAN": -0.39, "HSE06": -0.91, "DD-PBE0": -1.63, "HISS": -1.39, "HSE06, relaxed": -0.95}, "formation_energy_eV": {"r²SCAN": 0.36, "HSE06": 0.18, "DD-PBE0": -0.16, "HISS": -0.08, "HSE06, relaxed": 0.15}, "of_which_the_images'_correction_in_r²SCAN_eV": 0.04, "to_add_for_a_free_energy_eV": {"for its H, against 0.05 bar of H₂": {"100 °C": 0.43}}, "relaxed_at_+1,_in_r²SCAN_at_the_lower_cutoff": {"over_the_form_given_at_+1_eV": 0.02, "film's_furthest_atom_from_its_first_place_Å": 0.46}}], "level_(+1/−1)_from_the_conduction_edge_eV": {"r²SCAN": 0.82, "HSE06": 0.69, "DD-PBE0": 0.35, "HISS": 0.41, "HSE06, relaxed": 0.64}, "that_level_with_each_form_at_−1_eV": {"searched as H⁻ on metal": {"r²SCAN": 1.25, "HSE06": 1.1, "DD-PBE0": 0.76, "HISS": 0.72, "HSE06, relaxed": 1.05}, "searched as a hydroxyl beside two trapped electrons": {"r²SCAN": 0.82, "HSE06": 0.69, "DD-PBE0": 0.35, "HISS": 0.41, "HSE06, relaxed": 0.64}}, "that_level_with_the_lower_forms_one_hop_away_eV": {"r²SCAN": 0.82, "HSE06": 0.69, "DD-PBE0": 0.35, "HISS": 0.41, "HSE06, relaxed": 0.64}, "stable_charge_at_the_conduction_edge,_before_any_hop": {"r²SCAN": "+1", "HSE06": "+1", "DD-PBE0": "+1", "HISS": "+1", "HSE06, relaxed": "+1"}, "those_methods_agree_on_it": true, "notes": ["At charge +1, it settled outside the places or the bonding that were searched, and the values are for where it went."], "note_on_the_runs": "A run of rough relaxations has up to four, with the time of all and the steps of the longest.", "run_times": ["rough r²SCAN relaxations of a search, in our DFT code, 60 runs (155 to 156 atoms): 93 to 3,286 s each on 4 vCPUs (AMD EPYC, Intel Xeon).", "relaxations with a learned potential, and not DFT, 2 runs (156 atoms): 6 s each on one shared H100.", "r²SCAN relaxation and single point, in our DFT code, 4 runs (155 to 156 atoms): 321 to 474 s each on 8 vCPUs (Intel Xeon).", "single points in HSE06, DD-PBE0, HISS, with the search for lower states, in our DFT code, 3 runs (155 to 156 atoms): 48 to 50 s each on one H100.", "HSE06 relaxation and single point, in our DFT code, 4 runs (155 to 156 atoms): 22 to 23 s each on one H100.", "r²SCAN force constants by finite differences, in our DFT code, 3 runs (156 atoms): 554 to 974 s each on 8 vCPUs (Intel Xeon).", "single points in HSE06, DD-PBE0, HISS, with the search for lower states, in our DFT code (156 atoms): 1,153 s on 16 vCPUs (Intel Xeon).", "the molecule H₂ in each method, in our DFT code (2 atoms): 46 s on one H200.", "single points in r²SCAN, HSE06, DD-PBE0, HISS, with the search for lower states, in our DFT code (155 atoms): 109 s on one H100.", "single points in HSE06, with the search for lower states, in our DFT code (155 atoms): 38 s on one H100."]}